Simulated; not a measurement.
{"formula": "LaRhZn3", "space_group": "P2_1/m", "property": "Bader charges", "method": {"name": "r²SCAN, with Bader's analysis of the density", "program": "our DFT code", "known_error": "In our tests on over 100 crystals, our DFT code's and VASP's mean charges of an element differed by 0.01 e in the median, and by about 0.3 e at most, in perchlorates, where our DFT code's match a calculation with all the electrons."}, "notes": ["Sites are numbered by element in the order of the structure's list, and are given only where an element's atoms differ by 0.05 e or more.", "A Bader charge is not an oxidation state: in a salt it's usually smaller, and in an alloy it also counts how the atoms share the space.", "Our own script averages the atoms' charges, and gives any maximum of the density on a bond between two like atoms of a non-metal or metalloid to those atoms.", "Electrons between the atoms, as in an electride, count as an atom's unless the density has a maximum there."], "structure": {"cell": {"a": 5.463, "b": 5.426, "c": 6.154, "beta": 92.59}, "sites": [["La", "2e", 0.1488, 0.25, 0.1911], ["Rh", "2e", 0.8939, 0.25, 0.6374], ["Zn", "2e", 0.6172, 0.25, 0.955], ["Zn", "4f", 0.3311, 0.0147, 0.6659]], "relaxed_in": "r²SCAN", "starting_structure": "a calculated one from the Alexandria database"}, "values": {"mean_charges_e": {"La": 1.39, "Rh": -0.96, "Zn": -0.14}, "charges_of_unlike_sites_e": {"Zn1": -0.29, "Zn2": -0.07}, "mean_basin_volumes_Å3": {"La": 21.1, "Rh": 21.3, "Zn": 16.2}}, "ground_state": {"method": "r²SCAN", "program": "our DFT code", "energy_above_hull_meV_per_atom": 91, "magnetic_order": "none"}, "run_times": {"this_property": ["Our DFT code, r²SCAN single point with Bader charges (10 atoms, 480 k-points): 30 s on 16 vCPUs (Intel Xeon)."]}}